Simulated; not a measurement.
{"formula": "PmSeCl", "space_group": "P2_1/m", "property": "refractive index and optical absorption", "method": {"name": "r²SCAN+rVV10 by independent particles, moved to HSE06's gap, without excitons, local fields, phonons or spin–orbit coupling", "program": "our DFT code", "known_error": "We have no test with 4f electrons held in the core, and in our tests on 54 other crystals with direct gaps over 1.2 eV, it missed the refractive index measured below the gap by 3% on average."}, "notes": ["The 4f electrons of Pm are held in the core, so every transition from or to them is missing, and the real crystal can absorb light below these onsets.", "The onsets share the error of HSE06's gap. In our tests on six semiconductors with 4f electrons in the core, HSE06's gap was narrower than the measured one, mostly an edge of absorption, by 0.35 eV on average and by up to 0.6.", "Coordinates of k are in the reciprocal axes of the conventional cell.", "The remaining notes are on the crystal's structure and ground state.", "Pm is calculated as trivalent, with its 4f electrons held in the core, so their moment and levels are left out. Its PAW file is pslibrary's, regenerated with an added f projector that was set by agreement with VASP.", "The gap in r²SCAN+rVV10 is usually too narrow, but the 4f levels that are left out, above all Pr's and Tb's, can really lie inside a wide gap, and make the real one narrower still."], "caution": "The crystal's structure or ground state is in some doubt; see the notes after the results.", "values": {"refractive_index_at_long_wavelengths": 2.28, "electronic_permittivity": 5.19, "refractive_index_at_589_nm": 2.4, "refractive_index_at_589_nm_by_polarisation": {"perpendicular to the ab plane": 2.29, "along b": 2.37, "along a": 2.55}, "birefringence_at_long_wavelengths": 0.188, "birefringence_at_589_nm": 0.262, "abbe_number": 13, "onset_of_direct_absorption_at_1_per_μm_eV": 3.18, "onset_above_band_gap_eV": 0.19, "onset_of_direct_absorption_at_10_per_μm_eV": 3.57, "direct_absorption_at_589_nm_per_μm": 0, "efficiency_of_an_ideal_solar_cell_0.5_μm_thick_by_direct_absorption_percent": 2.7}, "structure": {"cell": {"a": 5.625, "b": 4.354, "c": 7.245, "beta": 108.8}, "sites": [["Pm", "2e", 0.1645, 0.25, 0.2992], ["Se", "2e", 0.719, 0.25, 0.4206], ["Cl", "2e", 0.7569, 0.25, 0.9382]], "relaxed_in": "r²SCAN+rVV10", "starting_structure": "a calculated one from the Alexandria database"}, "ground_state": {"method": "r²SCAN+rVV10", "program": "our DFT code", "energy_above_hull_meV_per_atom": 28, "magnetic_order_without_4f_moments": "none"}, "notes_on_the_results": {"notes": ["Every transition is moved up by 0.53 eV, which makes the least direct gap 3.15 eV, as in HSE06. The band gap in HSE06 is 2.99 eV, and without phonons nothing is absorbed between the two.", "The transition across r²SCAN+rVV10's least direct gap, at a point near k = (0, 0.05, 0), is weak: its Kane energy 2|p|²/m is 0.63 eV, as a mean over polarisations. The first transition at that point whose mean Kane energy is 1 eV or more lies 1.56 eV higher.", "Some polarisation reaches 1 per μm at 3.15 eV, and at 3.84 eV all of them do, a spread of 0.69 eV. The first polarisation lies along b and the last perpendicular to the ab plane, 90° apart.", "Up to 10 eV, the mean ε₂, smoothed by 0.1 eV, has peaks of 6.4 at 5.7 eV and 8.9 at 7.5 eV.", "Sunlight (AM1.5G) offers 1.9 mA/cm² above the band gap of 2.99 eV, of which a film 500 nm thick on a mirror, with no reflection at its front, absorbs 1.1 by direct transitions. With only the radiative loss of a perfect absorber with that gap, a film's efficiency would be 2.7%.", "The remaining notes are on the crystal's structure and ground state.", "Another structure of this formula, one built by analogy with a form of LaSeCl, in space group Pnma, lies 25 meV per atom below the crystal."]}, "run_times": {"this_property": ["Our DFT code, HSE06 single point with band energies (6 atoms, 64 k-points, bands at 2 k-points): 44 s on 16 vCPUs (Intel Xeon).", "Our DFT code, r²SCAN+rVV10 single point with independent-particle optics (6 atoms, 100 k-points, 50-point k-mesh for the optics, 75 bands, k·p interpolation between the k-points): 30 s on 4 vCPUs (Intel Xeon).", "Our DFT code, r²SCAN+rVV10 single point with independent-particle optics (6 atoms, 100 k-points, 1 k-point for the optics, 24 empty bands): 16 s on 4 vCPUs (Intel Xeon).", "Together these used 15 vCPU-minutes."]}}